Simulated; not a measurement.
{"step": "CH3N* → CH2N* + H*", "face": "NiAl(110)", "about": "Part of a network of reactions for the thermal atomic layer deposition of NiAl on itself. The slab was cut from the crystal at rev-vdW-DF2's lattice (a = 2.881 Å), and is 6.2 Å thick, with its lowest 50% of atoms held and Al and Ni outermost. In rev-vdW-DF2 it had the lowest surface energy of 8 endings of 5 low-index faces that aren't polar, each in its smallest cell, at chemical potentials midway between those of the film's equilibria with its two neighbouring solids. In rev-vdW-DF2's tests of this slab with Cl, CO and an adatom, a finer k-mesh than the energies' moved an energy of adsorption by up to 0.02 eV (1.2%), a wider cell (where the site was the same) by 0.01 eV (1.1%), and more held layers by 0.04 eV (2.9%), where the percentages are of those energies' mean size.", "method": "Plane-wave PAW DFT in our DFT code. rev-vdW-DF2 made the structures and vibrations, from starts that learned potentials proposed, and r²SCAN+rVV10, optB88-vdW and RPBE are single points on those structures. optB88-vdW is close kin to rev-vdW-DF2, so their agreement shows little, and RPBE has no dispersion, so it binds large fragments too weakly. A star marks what is adsorbed. Each fragment is alone in its cell on a clean face, where a film that grows is crowded and rough. Energies are electronic, with no zero-point energy unless they say so. The slab is Al32Ni32, with its lowest 32 atoms held, in a cell of 0.94 nm² by 22.5 Å, with a dipole correction. Its k-mesh is 2×2 shifted for structures and 3×3 for energies, which are extrapolated from a Gaussian smearing of 0.2 eV. Each energy had a search for lower electronic states. rev-vdW-DF2's also tested for a magnet, and the other methods have spin only where it found one. Wavenumbers are with the slab held still, so by the reduced mass the stretch of a bond to one of its atoms is too low, by up to about half where that atom is much the lighter. Reactants and products are each at their lowest found, and apart, from runs that aren't among those timed here. Atoms count as bonded within 1.22 times the sum of their covalent radii plus 0.1 Å, and hollows of different stacking aren't told apart.", "search": "The learned potential PET-MAD began 18 scans and 40 guesses with the bonds half made, and refined the lowest, which it also tried at 24 other places. Another learned potential climbed from 32 copies of the lowest tops. DFT tried 4 of the lowest paths, and a lower one may exist. Moves between sites and conformers are taken to be faster than the step. One calculator jumped between all these structures, which is the likely cause of any warning on its trajectory's energy.", "known_errors": ["Against 15 barriers of small molecules on Ru, Rh, Ir and NiAl, derived from measurements (three are those of functionals that match molecular beams, one of them RPBE), the mean absolute error was 0.41 eV (46% of the mean size) in rev-vdW-DF2, 0.50 (55%) in r²SCAN+rVV10, 0.35 (39%) in optB88-vdW and 0.16 (18%) in RPBE. On average rev-vdW-DF2 put the 7 from the gas 0.56 eV (77%) too low, the 5 splittings on the surface 0.29 eV (31%) too low and the 3 recombinations 0.28 eV (22%) too high. In rev-vdW-DF2, 29 differences between them of over 0.2 eV (0.87 on average) were 58% off, and 86% had the right sign. So rev-vdW-DF2 missed our pass mark (0.2 eV and 25%, with differences under 50% off and 85% right in sign). RPBE met it. Trends between faces are barely tested. No measured case had a halogen, a precursor or a large ligand, or was on Mo or a silicide.", "A random 162 steps were searched again on PET-MAD alone, about three times as hard and from another seed. In rev-vdW-DF2 its top was over 0.1 eV lower (about 14% of a typical barrier) in 24, and that much higher in 11. Only 10 of the lower ones were converged saddles that lead to the products, and those were at most 0.5 eV lower.", "As a test of the program alone, VASP made r²SCAN+rVV10 single points on the same structures for 1099 steps of smaller fragments without spin. Its barriers differed from our DFT code's by a mean 0.004 eV (0.6% of their mean size), and by at most 0.03."], "outcome": "The top is a saddle that was converged on DFT's forces, with a negative curvature along its mode. DFT relaxations from its two sides gave the structures before and after it. Those could stop at 0.05 eV/Å, so either may be a shelf and no true minimum.", "top_above_the_reactants_eV": {"rev-vdW-DF2": 0.98, "r²SCAN+rVV10": 0.94, "optB88-vdW": 1.06, "RPBE": 1.11, "range": "0.17 eV, 17% of their mean size (0.12 eV without RPBE)"}, "reaction_energy_eV": {"rev-vdW-DF2": 0.36, "r²SCAN+rVV10": 0.24, "optB88-vdW": 0.46, "RPBE": 0.53, "range": "0.29 eV, 73% of their mean size (0.22 eV without RPBE)", "signs": "agree"}, "rates": {"about": "By transition-state theory, at kT/h over the highest in free energy of the top and the two sides, with no tunnelling, diffusion or count of equivalent paths. Where two fragments meet, a constant is per site, and is to be multiplied by both coverages. The adsorbate's atoms vibrate harmonically on a rigid slab, with imaginary modes and those under 50 cm⁻¹ raised to that, which understates the entropy of what is loosely bound.", "°C": [200, 300, 400], "forward": {"rev-vdW-DF2_zero_point_change_to_the_top_eV": -0.15, "rev-vdW-DF2_prefactor_over_the_top_at_300_°C_per_s": "4.2e+12", "log10_rate_constant_per_s": {"rev-vdW-DF2": [3.7, 5.3, 6.4], "r²SCAN+rVV10": [4.2, 5.7, 6.8], "optB88-vdW": [2.9, 4.6, 5.9], "RPBE": [2.3, 4.2, 5.5], "range": [1.9, 1.5, 1.3], "range_without_RPBE": [1.3, 1.1, 0.9]}}, "backward": {"rev-vdW-DF2_zero_point_change_to_the_top_eV": -0.01, "rev-vdW-DF2_prefactor_over_the_top_at_300_°C_per_s": "1.2e+13", "log10_rate_constant_per_s": {"rev-vdW-DF2": [6.5, 7.7, 8.5], "r²SCAN+rVV10": [5.7, 7.0, 8.0], "optB88-vdW": [6.7, 7.8, 8.7], "RPBE": [6.9, 8.0, 8.8], "range": [1.2, 1.0, 0.8], "range_without_RPBE": [1.0, 0.8, 0.7]}}}, "in_rev-vdW-DF2": {"apart": {"CH3N*": "N to 2 Al and 1 Ni", "CH2N*": "C to 1 Ni; N to 2 Al and 1 Ni", "H*": "H to 1 Al and 2 Ni"}, "along_the_path": {"before": {"eV_against_the_top_on_the_structures_mesh": -0.95, "parting_C1–H2_Å": 1.1, "bonded": "N to 2 Al and 1 Ni"}, "top": {"eV_against_the_top_on_the_structures_mesh": 0.0, "parting_C1–H2_Å": 1.63, "bonded": "C to 1 Ni; H to 1 Ni; N to 2 Al and 1 Ni"}, "after": {"eV_against_the_top_on_the_structures_mesh": -0.21, "parting_C1–H2_Å": 2.4, "bonded": "C to 1 Ni; H to 2 Al and 1 Ni; N to 2 Al and 1 Ni"}}, "at_the_top": {"bonds_to_the_slab_Å": {"C1–Ni(s)": [2.08], "H2–Ni(s)": [1.54], "N5–Al(s)": [1.92, 1.92], "N5–Ni(s)": [2.02]}, "own_bonds_Å": {"C1–H3": 1.1, "C1–H4": 1.1, "C1–N5": 1.38}, "bader_charge_e": -1.35, "bader_charges_e": {"C1": 0.35, "H2": -0.14, "H3": 0.05, "H4": 0.05, "N5": -1.67}, "work_function_eV": {"clean": 4.89, "with_it": 4.36}, "d_band_centre_of_the_bonded_atoms_when_clean_eV": -1.53, "largest_move_of_a_slab_atom_Å": 0.43, "wavenumbers_cm-1": "783i 169 228 270 382 464 471 885 1104 1154 1201 1444 1761 2960 3043", "structure_Å": "C1 0.00 0.00 2.07; H2 1.24 -0.88 1.48; H3 0.66 0.67 2.64; H4 -0.41 -0.84 2.64; N5 -0.82 0.58 1.12; Ni(s) 0.63 -0.44 0.14; Al(s) -0.45 2.10 0.02; Al(s) -2.13 -0.28 0.02"}}, "run_times": ["a search for a fragment's poses with the learned potential PET-MAD (69 atoms): 169 s on 16 vCPUs (AMD EPYC).", "a search for a step's saddles with the learned potential PET-MAD (69 atoms): 372 s on 16 vCPUs (Intel Xeon).", "rev-vdW-DF2 search for a saddle and its ends in our DFT code, with the learned potential PET-MAD choosing the steps, 2 runs (69 atoms): 249 to 583 s each on 16 vCPUs (AMD EPYC).", "rev-vdW-DF2 relaxation of a slab in our DFT code (64 atoms): 23 s on 16 vCPUs (AMD EPYC).", "rev-vdW-DF2 single point on a slab in our DFT code, with a search for lower electronic states, 3 runs (64 to 69 atoms): 11 to 227 s each on 16 vCPUs (AMD EPYC).", "r²SCAN+rVV10 single point on a slab in our DFT code, with a search for lower electronic states, 2 runs (64 to 69 atoms): 71 to 119 s each on 16 vCPUs (AMD EPYC).", "optB88-vdW single point on a slab in our DFT code, with a search for lower electronic states, 2 runs (64 to 69 atoms): 18 to 39 s each on 16 vCPUs (AMD EPYC).", "RPBE single point on a slab in our DFT code, with a search for lower electronic states, 2 runs (64 to 69 atoms): 17 to 29 s each on 16 vCPUs (AMD EPYC).", "searches for saddles and their ends with a learned potential, and not DFT (69 atoms): 20 s on one shared H100.", "rev-vdW-DF2 force constants of an adsorbate by finite differences in our DFT code (69 atoms): 305 s on 16 vCPUs (AMD EPYC)."]}